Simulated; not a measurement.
{"formula": "Ca5(PO4)3Cl", "space_group": "P6_3/m", "property": "electric field gradients and quadrupole couplings", "method": {"name": "r²SCAN", "program": "dft", "known_error": "In our tests on 74 crystals, 83 quadrupole couplings of various elements lay typically 10% from the measured ones, and within 25% four times in five, though small ones can be far off."}, "notes": ["The gradients are for atoms at rest. Vzz is the tensor's principal value of largest size. A coupling is the size of eQVzz/h, for the isotope's tabulated quadrupole moment Q (Stone, IAEA, INDC(NDS)-0833, 2021). A site's number counts its element's sites in the structure's order.", "The remaining notes are on the crystal's structure and ground state.", "The gap in r²SCAN is typically 20 to 30% too narrow, by our tests."], "caution": "Some of these results are doubtful; see the notes after them.", "structure": {"cell": {"a": 9.709, "c": 6.674}, "sites": [["Ca", "4f", "1/3", "2/3", 0.0046], ["Ca", "6h", 0.2627, 0.0167, 0.25], ["P", "6h", 0.4121, 0.3792, 0.25], ["O", "6h", 0.1458, 0.6472, 0.25], ["O", "6h", 0.5344, 0.131, 0.25], ["O", "12i", 0.0855, 0.3554, 0.5644], ["Cl", "2b", 0, 0, 0]], "relaxed_in": "r²SCAN", "starting_structure": "a calculated one from the Materials Project"}, "values": {"sites": {"Ca1": {"Vzz_1e21_V_per_m2": -1.82, "asymmetry": 0.0, "isotope": "43Ca", "quadrupole_coupling_size_MHz": 1.8, "highest_NQR_line_MHz": 0.385}, "Ca2": {"Vzz_1e21_V_per_m2": -3.42, "asymmetry": 0.24, "isotope": "43Ca", "quadrupole_coupling_size_MHz": 3.38, "highest_NQR_line_MHz": 0.72}, "P": {"Vzz_1e21_V_per_m2": -0.85, "asymmetry": 0.89}, "O1": {"Vzz_1e21_V_per_m2": 8.37, "asymmetry": 0.06, "isotope": "17O", "quadrupole_coupling_size_MHz": 5.18, "highest_NQR_line_MHz": 1.55}, "O2": {"Vzz_1e21_V_per_m2": 7.86, "asymmetry": 0.09, "isotope": "17O", "quadrupole_coupling_size_MHz": 4.86, "highest_NQR_line_MHz": 1.46}, "O3": {"Vzz_1e21_V_per_m2": 7.84, "asymmetry": 0.05, "isotope": "17O", "quadrupole_coupling_size_MHz": 4.85, "highest_NQR_line_MHz": 1.46}, "Cl": {"Vzz_1e21_V_per_m2": 1.35, "asymmetry": 0.0, "Vzz_axis": "along c (towards a neighbouring Cl)", "isotope": "35Cl", "quadrupole_coupling_size_MHz": 2.67, "highest_NQR_line_MHz": 1.33}}}, "ground_state": {"method": "r²SCAN", "program": "dft", "energy_above_hull_meV_per_atom": 0, "magnetic_order": "none"}, "notes_on_the_results": {"notes": ["By Löwdin's projections, Cl's p orbital along the axis of Vzz holds 1.84 electrons, and the two across it 1.85 each on average. These counts move charge from anions to cations, so they compare only between sites with like neighbours, and to about 0.03 electron. In our tests an imbalance of under 0.2 electron followed the gradient poorly.", "Where the asymmetry is near 1, Vzz's sign and axis say little."]}, "run_times": {"this_property": ["r²SCAN single point with electric field gradients (42 atoms, 96 k-points): 11 s on 16 vCPUs (AMD EPYC).", "r²SCAN single point (42 atoms, 96 k-points): 17 s on 16 vCPUs (AMD EPYC).", "Together these used 7.5 vCPU-minutes."]}}